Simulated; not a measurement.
{"series": "Core levels of the products of the adsorption of the hydrogen halides on bare 4H-SiC(11-20)", "what_changes": "the halogen", "about": "These values are gathered from the members' own records, and the series may have further members that aren't given here. A pair of members is compared in the methods that have both. The methods disagree on it if two put it in opposite orders, each by more than any stated margin, and it's otherwise too close to tell if one is within that margin. Signs are counted likewise. A percentage is null where the mean size is within the margin. Agreement between methods doesn't show that they're right.", "quantities": [{"quantity": "shift of the named atom's line from the free molecule's, in eV", "methods_and_checks": ["Plane-wave PAW DFT in VASP 6.6.1, as the difference of total energies with and without a core hole, corrected on a surface for the hole's periodic images. Each functional takes the same structure, which r²SCAN+rVV10 in our DFT code relaxed, mostly from a learned potential's proposal. Each element's binding energies are tied to one measured line, so the functionals' agreement on their size shows little, and it's their changes between members that test them. The runs have a frozen core, and on our test molecules r²SCAN's 2p shifts of Al, Si, P and S were on average 6 to 7% larger than all-electron PySCF's, by up to 0.6 eV, and some metals' were off by as large a share or more. A small shift whose initial- and final-state parts nearly cancel can be off by a larger one. A member with unlike atoms of an element gives the sort that its note names. Unless the quantity names an element, that atom can be of another element from one member to the next, as the one that binds comes first. Outside metals each face has its own zero, its vacuum level, so a change of binding energy between faces includes that of their potentials, and spectra wouldn't show it as it stands. Members can differ in their site and coverage, and their own records have the known errors."], "members": [{"member": "HF", "note": "1s of F, bonded to Si of the surface; counted from free HF's F bonded to H", "r²SCAN": -3.7, "HSE06": -3.82, "PBEsol": -3.7}, {"member": "HCl", "note": "2p3/2 of Cl, bonded to Si of the surface; counted from free HCl's Cl bonded to H; its own record has a doubt", "r²SCAN": -3.33, "HSE06": -3.38, "PBEsol": -3.28}, {"member": "HBr", "note": "3d5/2 of Br, bonded to Si of the surface; counted from free HBr's Br bonded to H; its own record has a doubt; its sort is unchecked against measurements", "r²SCAN": -3.2, "HSE06": -3.23, "PBEsol": -3.14}], "agreement": {"margin": 0.1, "all methods": {"on_each_member's_sign": {"agree": 3, "disagree": 0}, "on_each_pair's_order": {"agree": 3, "disagree": 0}}, "HSE06 against r²SCAN": {"on_each_member's_sign": {"agree": 3, "disagree": 0}, "on_each_pair's_order": {"agree": 3, "disagree": 0}, "mean_difference": -0.0667, "mean_absolute_difference_as_percent_of_the_mean_size": 2.0, "mean_absolute_difference_in_changes_between_members_as_percent_of_their_mean_size": 18.0}, "PBEsol against r²SCAN": {"on_each_member's_sign": {"agree": 3, "disagree": 0}, "on_each_pair's_order": {"agree": 3, "disagree": 0}, "mean_difference": 0.0367, "mean_absolute_difference_as_percent_of_the_mean_size": 1.1, "mean_absolute_difference_in_changes_between_members_as_percent_of_their_mean_size": 12.0}}}, {"quantity": "shift from the substrate's own line, of a surface atom that the species has changed, in eV", "methods_and_checks": ["Plane-wave PAW DFT in VASP 6.6.1, as the difference of total energies with and without a core hole, corrected on a surface for the hole's periodic images. Each functional takes the same structure, which r²SCAN+rVV10 in our DFT code relaxed, mostly from a learned potential's proposal. Each element's binding energies are tied to one measured line, so the functionals' agreement on their size shows little, and it's their changes between members that test them. The runs have a frozen core, and on our test molecules r²SCAN's 2p shifts of Al, Si, P and S were on average 6 to 7% larger than all-electron PySCF's, by up to 0.6 eV, and some metals' were off by as large a share or more. A small shift whose initial- and final-state parts nearly cancel can be off by a larger one. A member with unlike atoms of an element gives the sort that its note names. Unless the quantity names an element, that atom can be of another element from one member to the next, as the one that binds comes first. Outside metals each face has its own zero, its vacuum level, so a change of binding energy between faces includes that of their potentials, and spectra wouldn't show it as it stands. Members can differ in their site and coverage, and their own records have the known errors."], "members": [{"member": "HF", "note": "2p3/2 of surface Si bonded to 3 C, and to F of the species", "r²SCAN": 0.44, "HSE06": 0.43, "PBEsol": 0.38}, {"member": "HCl", "note": "2p3/2 of surface Si bonded to 3 C, and to Cl of the species; its own record has a doubt", "r²SCAN": 0.1, "HSE06": 0.09, "PBEsol": 0.07}, {"member": "HBr", "note": "2p3/2 of surface Si bonded to 3 C, and to Br of the species; its own record has a doubt; its sort is unchecked against measurements", "r²SCAN": 0.02, "HSE06": 0.03, "PBEsol": 0.01}], "agreement": {"margin": 0.1, "all methods": {"on_each_member's_sign": {"agree": 1, "disagree": 0, "too_close_to_tell": 2}, "on_each_pair's_order": {"agree": 2, "disagree": 0, "too_close_to_tell": 1}}, "HSE06 against r²SCAN": {"on_each_member's_sign": {"agree": 1, "disagree": 0, "too_close_to_tell": 2}, "on_each_pair's_order": {"agree": 2, "disagree": 0, "too_close_to_tell": 1}, "mean_difference": -0.00333, "mean_absolute_difference_as_percent_of_the_mean_size": 5.4, "mean_absolute_difference_in_changes_between_members_as_percent_of_their_mean_size": 4.8}, "PBEsol against r²SCAN": {"on_each_member's_sign": {"agree": 1, "disagree": 0, "too_close_to_tell": 2}, "on_each_pair's_order": {"agree": 2, "disagree": 0, "too_close_to_tell": 1}, "mean_difference": -0.0333, "mean_absolute_difference_as_percent_of_the_mean_size": 17.9, "mean_absolute_difference_in_changes_between_members_as_percent_of_their_mean_size": 11.9}}}]}